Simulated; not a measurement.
{"formula": "Pt2AgIn", "space_group": "Cmmm", "property": "orbital make-up of the electronic states", "method": {"name": "r²SCAN, with Löwdin's projections of the states", "program": "our DFT code", "known_error": "In our tests on 61 crystals, our DFT code and VASP agreed within 0.05 eV on a centre and 1 point on a share nine times in ten, but another choice of orbitals often changes a share by 10 to 60% of itself, and typically moves a centre by 0.1 eV, or by 0.3 for an early metal's d and 0.7 for a metal's p."}, "notes": ["Our DFT code projects the states on free atoms' orbitals, made orthogonal by Löwdin's method, and our own script averages over energy, so counts and shares are approximate.", "A shell's centre is the mean energy of the middle 80% of its filled states, over all its element's atoms, and its marks are the means around their 10% and 90% points. Its count includes its share of the bonds, so a formally empty shell has one too.", "Energies are from the Fermi level, and states are counted down to −12 eV, or −17 for In 5s and In 5p. A shell may have gaps between its marks, so its centre is a mean and needn't be a level. Weight in a distant band can pull a mark far out, and the centre too.", "Densities of states are of both spins, and are converged to about 5%, except beside narrow peaks and in dips. Those at the Fermi level are averaged over about 0.1 eV, so beside a steep edge they take in its tail.", "The rest of the states lies in shells that aren't named, such as most elements' outer s, or in no orbital, as between the atoms. Most metals' empty p shells aren't projected on, so their neighbours' counts and shares take in part of that weight.", "These states are calculated without spin–orbit coupling, which would split In 5p and Pt 5d."], "values": {"filled_shells": {"Pt 5d": {"electrons_per_atom": 9.1, "centre_eV": -2.96, "lower_mark_eV": -5.3, "upper_mark_eV": -1.2}, "Ag 4d": {"electrons_per_atom": 9.8, "centre_eV": -4.57, "lower_mark_eV": -5.9, "upper_mark_eV": -2.3}, "In 5s": {"electrons_per_atom": 1.1, "centre_eV": -6.75, "lower_mark_eV": -9.3, "upper_mark_eV": -1.6}, "In 5p": {"electrons_per_atom": 2.2, "centre_eV": -4.51, "lower_mark_eV": -7.6, "upper_mark_eV": -1.1}}, "states_at_the_fermi_level_per_eV_per_atom": 0.29, "mean_states_per_eV_per_atom_in_ranges_from_the_fermi_level": {"−1.5 to 0 eV": 0.63, "−0.3 to 0 eV": 0.3, "0 to 0.3 eV": 0.26, "0 to 1.5 eV": 0.3}, "shares_at_the_fermi_level_percent": {"Pt 5d": 48, "In 5p": 21, "Ag 4d": 7, "In 5s": 4, "the rest": 20}, "states_at_the_fermi_level_per_eV_per_atom_of_its_element": {"Pt 5d": 0.28, "Ag 4d": 0.085, "In 5s": 0.041, "In 5p": 0.25}}, "structure": {"cell": {"a": 5.836, "b": 7.685, "c": 2.988}, "sites": [["Pt", "4e", 0.25, 0.25, 0], ["Ag", "2c", 0.5, 0, 0.5], ["In", "2d", 0, 0, 0.5]], "relaxed_in": "r²SCAN", "starting_structure": "a calculated one from the Alexandria database"}, "ground_state": {"method": "r²SCAN", "program": "our DFT code", "energy_above_hull_meV_per_atom": 65, "magnetic_order": "none"}, "notes_on_the_results": {"notes": ["Within 1.5 eV of the Fermi level the density of states, per eV and atom and averaged over about 0.1 eV, is highest (1.05) at −1.10 eV. Within 1.5 eV of the Fermi level it is lowest (0.26) at +0.30 eV.", "The remaining notes are on the crystal's structure and ground state.", "Another structure of this formula, one built by analogy with a form of Pt₂CuIn, in space group P4/mmm, lies 42 meV per atom below the crystal."]}, "run_times": {"this_property": ["Our DFT code, r²SCAN single point with density of states (4 atoms, 768 k-points, 4,312-point k-mesh for the density of states): 55 s on 4 vCPUs (Intel Xeon)."]}}